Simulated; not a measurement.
{"formula": "Ti6In2O", "space_group": "C2/m", "property": "surface energy and work function", "of": {"face": "(0 0 1)", "termination": "half a plane of O, with Ti3In at 1.23 Å beneath it as cut"}, "method": {"name": "r²SCAN on a slab", "program": "dft", "known_error": "In our r²SCAN tests on four faces of Fe and Ni, work functions were 0.25 to 1.0 eV too low, and Fe's mean surface energy matched measurement; other magnets' are untested."}, "notes": ["The slab was started in the crystal's magnetic order, and no other was tried at the face.", "The surface stress is rough: in our test on one face of a metal, it went from 0.8 to 1.9 N/m with the mesh and the thickness.", "The moments are sizes, for each element's outermost atoms, however deep those lie. Each is within a sphere whose radius is about 0.4 of its atom's shortest bond, so a change in that bond at the face changes the value by that alone.", "The cut leaves half of one plane on each side, and a face that ends in a whole plane can have very different values.", "The slab is bare and stoichiometric. A learned potential (PET-OMat) chose its cut and starting positions, from which r²SCAN relaxed it. A reconstruction may have been missed, and no other thickness was tried.", "The remaining notes are on the crystal's structure and ground state.", "r²SCAN can give a metal moments that are too large, or that the real one lacks, and can choose the wrong order."], "structure": {"cell": {"a": 10.444, "b": 5.845, "c": 4.804, "beta": 90.88}, "sites": [["Ti", "4i", 0.1685, 0, 0.2482], ["Ti", "8j", 0.0764, 0.2495, 0.7352], ["In", "4i", 0.3293, 0, 0.756], ["O", "2a", 0, 0, 0]], "relaxed_in": "r²SCAN", "starting_structure": "a calculated one from the Open Quantum Materials Database", "slab": {"atoms": 54, "thickness_A": 14.4, "surface_cell": {"a": 5.98, "b": 10.21, "gamma": 91.5}}}, "values": {"surface_energy_J_per_m2": 1.57, "work_function_eV": 4.35, "tensile_surface_stress_averaged_over_directions_N_per_m": 0.6, "outer_atoms_move_out_from_slab_middle_A": {"O": -0.32}, "moment_within_spheres_of_topmost_atoms_μB": {"Ti": {"least": 0.41, "greatest": 1.31}}, "their_moment_within_spheres_in_the_crystal_μB": {"Ti": 0.42}}, "ground_state": {"method": "r²SCAN", "program": "dft", "energy_above_hull_meV_per_atom": 0, "magnetic_order": "antiferromagnetic"}, "notes_on_the_results": {"notes": ["The cut breaks 19.7 Ti–In (2.92 to 3.00 Å), 19.7 Ti–Ti (3.01 to 3.02 Å) and 9.8 Ti–O (2.10 to 2.11 Å) bonds per nm², for the two new faces together.", "Another cut of this face gives 1.59 J/m², as the mean of its two sides."]}, "run_times": {"this_property": ["The learned potential PET-OMat, first guess at the structure, which DFT may not use (9 atoms): 7 s on 4 vCPUs (Intel Xeon).", "The learned potential PET-OMat, screening and relaxations of candidate slabs, 3 runs (at most 96 atoms): from 56 s (1 face) to 2.9 min (14 faces) on 16 vCPUs (AMD EPYC), summing to 5.0 min.", "r²SCAN relaxation in a fixed cell (18 atoms, 56 k-points, spin-polarised, cell with vacuum, 5 steps): 3.1 min on 4 vCPUs (AMD EPYC 9R45).", "r²SCAN relaxation in a fixed cell (27 atoms, 56 k-points, spin-polarised, cell with vacuum, 5 steps): 5.0 min on 16 vCPUs (Intel Xeon 6975P-C).", "r²SCAN relaxation in a fixed cell, 2 runs (spin-polarised, cell with vacuum): 10 s (27 atoms, 49 k-points, 5 steps) and 39 s (54 atoms, 28 k-points, 7 steps) on one H100 GPU.", "r²SCAN single point (18 atoms, 120 k-points, spin-polarised, cell with vacuum): 4.8 min on 4 vCPUs (AMD EPYC 9R45).", "r²SCAN single point, 5 runs (spin-polarised): from 99 s (9 atoms, 1,400 k-points) to 7.8 min (54 atoms, 60 k-points, cell with vacuum) on 16 vCPUs, summing to 18 min.", "r²SCAN single point, 2 runs (spin-polarised): 8 s (9 atoms, 1,560 k-points) and 14 s (27 atoms, 120 k-points, cell with vacuum) on one H100 GPU.", "Together these used 8.1 vCPU-hours and 71 s of an H100.", "These runs were for 4 cuts of its faces together."]}}